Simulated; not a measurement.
{"formula": "HgZn2S3", "space_group": "Fdd2", "property": "Bader charges", "method": {"name": "r²SCAN, with Bader's analysis of the density", "program": "our DFT code", "known_error": "In our tests on over 100 crystals, our DFT code's and VASP's mean charges of an element differed by 0.01 e in the median, and by about 0.3 e at most, in perchlorates, where our DFT code's match a calculation with all the electrons."}, "notes": ["Sites are numbered by element in the order of the structure's list, and are given only where an element's atoms differ by 0.05 e or more.", "A Bader charge is not an oxidation state: in a salt it's usually smaller, and in an alloy it also counts how the atoms share the space.", "Our own script averages the atoms' charges, and gives any maximum of the density on a bond between two like atoms of a non-metal or metalloid to those atoms.", "The values leave out spin–orbit coupling.", "The remaining notes are on the crystal's structure and ground state.", "The gap in r²SCAN is typically 20 to 30% too narrow, by our tests."], "values": {"mean_charges_e": {"Hg": 0.59, "Zn": 0.97, "S": -0.84}, "charges_of_unlike_sites_e": {"S1": -0.87, "S2": -0.79, "S3": -0.87}, "mean_basin_volumes_Å3": {"Hg": 24.1, "Zn": 13.3, "S": 26.0}}, "structure": {"cell": {"a": 7.88, "b": 23.652, "c": 11.056}, "sites": [["Hg", "16b", 0.0033, 0.1707, 0], ["Zn", "8a", 0, 0, 0.4993], ["Zn", "8a", 0, 0, 0.9994], ["Zn", "16b", 0.0003, 0.165, 0.4996], ["S", "16b", 0.0012, 0.2584, 0.1338], ["S", "16b", 0.0161, 0.4207, 0.6224], ["S", "16b", 0.0174, 0.0824, 0.617]], "relaxed_in": "r²SCAN", "starting_structure": "a calculated one from the Alexandria database"}, "ground_state": {"method": "r²SCAN", "program": "our DFT code", "energy_above_hull_meV_per_atom": 21, "magnetic_order": "none"}, "run_times": {"this_property": ["Our DFT code, r²SCAN single point with Bader charges (24 atoms, 96 k-points): 27 s on 16 vCPUs (AMD EPYC)."]}}